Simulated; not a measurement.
{"formula": "Sr2CaF6", "space_group": "Immm", "property": "lattice thermal conductivity", "of": {"temperature_K": 600}, "method": {"name": "the phonons' Boltzmann equation with three-phonon, four-phonon and isotope scattering, and wave-like tunnelling between branches, on forces from r²SCAN", "program": "The DFT code, phono3py 4.13 and FourPhonon 1.3, with our own scripts for the force constants", "known_error": "In our test of r²SCAN near 300 K on 7 crystals with such strongly damped phonons, it was typically a factor of 1.4 from the measured value, and mostly too low."}, "notes": ["Sr and Ca are ordered here on sites with like surroundings, over which a real sample may mix them at random. The conductivity is the ordered model's. Scattering by disorder is left out, so the disordered alloy's may be several times lower, above all where it mixes unlike masses.", "The conductivity is a mean over directions, for the perfect lattice as it is at 0 K, whether or not that survives to this temperature.", "The force constants were fitted to the forces in 132 randomly displaced supercells, with Born charges found by perturbation theory with r²SCAN.", "The strongest bonds set the cubic forces' share, which says little of a loosely held atom.", "The carriers' medians are weighted by the heat that each mode carries, and that of the free path needn't be the product of the other two. These medians follow whichever modes still carry the heat, so more scattering can raise them.", "Branches are counted from the lowest at each wavevector.", "The phonons' mesh has 1,170 wavevectors, and a listed mode's share of the heat is that of all its equivalent wavevectors together. The modes nearest Γ also stand for the longer waves that the mesh misses, so their shares, and those of the lowest frequencies, depend on the mesh.", "Tunnelling between branches is in the conductivity, and is left out of the shares of the heat and of the medians.", "An element's sites are numbered in the order in which the structure lists them.", "Wavevectors q are in the reciprocal axes of the conventional cell.", "The remaining notes are on the crystal's structure and ground state.", "The gap of a halide in r²SCAN is typically 25 to 35% too narrow, by our tests."], "caution": "Some of these results are doubtful; see the notes after them.", "structure": {"cell": {"a": 4.017, "b": 5.687, "c": 12.008}, "sites": [["Sr", "4i", 0, 0, 0.335], ["Ca", "2a", 0, 0, 0], ["F", "4h", 0, 0.2637, 0.5], ["F", "8l", 0, 0.243, 0.161]], "relaxed_in": "r²SCAN", "starting_structure": "a calculated one, made by putting other elements into a structure from the Materials Project or the Crystallography Open Database and relaxing it with the learned potential PET-OMat"}, "values": {"conductivity_W_per_m_K": 2.7, "conductivity_by_axis_W_per_m_K": {"a": 2.8, "b": 2.5, "c": 2.7}, "isotopically_pure_conductivity_W_per_m_K": 2.7, "conductivity_in_100_nm_grains_W_per_m_K": 2.3, "conductivity_by_axis_within_one_100_nm_grain_W_per_m_K": {"a": 2.4, "b": 2.1, "c": 2.2}, "frequency_below_which_heat_is_carried_in_100_nm_grains_cm-1": {"50%": 79, "90%": 240}, "percent_of_heat_by_the_lowest_three_branches_in_100_nm_grains": 68, "lattice_thermal_diffusivity_mm2_per_s": 1.0, "isochoric_heat_capacity_MJ_per_m3_K": 2.64, "heat_carriers": {"median_free_path_nm": 9.4, "median_speed_km_per_s": 2.9, "median_lifetime_ps": 2.9, "percent_of_heat_capacity_that_carries_half_the_heat": 1.0}, "frequency_below_which_heat_is_carried_cm-1": {"50%": 68, "90%": 221}, "percent_of_heat_by_frequency_cm-1": {"0 to 50": 38, "50 to 100": 31, "100 to 150": 13, "150 to 200": 5, "200 to 250": 5, "250 to 300": 5, "over 300": 2}, "percent_of_heat_by_branch": {"1": 16, "2": 33, "3": 25, "4": 4, "5": 3, "6": 2, "7 to 27": 17}, "modes_that_carry_the_most_heat": [{"branch": 3, "at": "q = (0, 1/9, 0)", "equivalent_wavevectors": 2, "frequency_cm-1": 38, "speed_km_per_s": 5.8, "lifetime_ps": 19, "percent_of_heat": 3.1}, {"branch": 2, "at": "q = (0, 0, 1/5)", "equivalent_wavevectors": 2, "frequency_cm-1": 19, "speed_km_per_s": 3.3, "lifetime_ps": 67, "percent_of_heat": 2.8}, {"branch": 3, "at": "q = (1/13, 0, 1/5)", "equivalent_wavevectors": 4, "frequency_cm-1": 49, "speed_km_per_s": 5.7, "lifetime_ps": 11, "percent_of_heat": 2.8}, {"branch": 2, "at": "q = (1/13, 0, 0)", "equivalent_wavevectors": 2, "frequency_cm-1": 21, "speed_km_per_s": 3.3, "lifetime_ps": 49, "percent_of_heat": 2.5}, {"branch": 2, "at": "q = (1/13, 1/9, 1/5)", "equivalent_wavevectors": 8, "frequency_cm-1": 35, "speed_km_per_s": 3.2, "lifetime_ps": 16, "percent_of_heat": 2.3}, {"branch": 2, "at": "q = (0, 1/9, 1/5)", "equivalent_wavevectors": 4, "frequency_cm-1": 27, "speed_km_per_s": 3.2, "lifetime_ps": 25, "percent_of_heat": 1.9}, {"branch": 3, "at": "q = (0, 0, 1/5)", "equivalent_wavevectors": 2, "frequency_cm-1": 31, "speed_km_per_s": 5.6, "lifetime_ps": 15, "percent_of_heat": 1.8}, {"branch": 2, "at": "q = (1/13, 1/9, 0)", "equivalent_wavevectors": 4, "frequency_cm-1": 29, "speed_km_per_s": 3.1, "lifetime_ps": 24, "percent_of_heat": 1.8}], "heat_capacity_weighted_anharmonic_linewidth_percent_of_frequency": 7.1, "cubic_forces_at_classical_thermal_displacements_percent_of_harmonic": 29, "four_phonon_percent_of_heat_carrying_phonons_scattering": 14, "tunnelling_percent_of_conductivity": 20}, "ground_state": {"method": "r²SCAN", "program": "dft", "energy_above_hull_meV_per_atom": 12, "magnetic_order": "none"}, "notes_on_the_results": {"notes": ["The conductivity would be 16% higher without four-phonon scattering, and unchanged in the relaxation-time approximation.", "Our own correction for the longest sound waves, which phono3py's mesh samples poorly, gives 9% of the conductivity.", "The grains' walls are taken to scatter every phonon. The conductivity in grains includes 0.53 W/(m K) of tunnelling, which was calculated again with the walls' scattering added to the modes' widths. The values by axis within one grain include tunnelling.", "Tunnelling isn't calculated again for the mean values without four-phonon scattering and with one isotope of each element, but is held at 0.53 W/(m K).", "By the fitted force constants, the lowest optical mode at Γ is 117 cm⁻¹, moving the atoms mostly along a, with 92% of its kinetic energy on Sr; and the lowest mode of the waves that double the cell, at q = (0, 1/2, 1/2), is 77 cm⁻¹, moving the atoms mostly along a, with 71% of its kinetic energy on Sr and 29% on F (22% on F2). A mode can be low because its atoms are heavy, so these shares needn't show which atom is held most loosely.", "At 600 K its phonons are strongly damped. Heat then also shifts their frequencies, which is left out, and can change the value by a third or more.", "A separate calculation of its harmonic spectrum, by frozen waves, found no imaginary mode at its own wavevectors."]}, "run_times": {"this_property": ["Drawing of randomly displaced supercells: 1 s on 4 vCPUs (AMD EPYC).", "r²SCAN single point, 134 runs: from 8 s (27 atoms, 6 k-points) to 28 s (45 atoms, 2×2×2 k-mesh) on 4 vCPUs (AMD EPYC), summing to 34 min.", "r²SCAN single point, 2 runs (45 atoms, 9 k-points): 10 s each on 16 vCPUs (AMD EPYC).", "r²SCAN DFPT permittivity and Born charges with their ground state (9 atoms, 64 k-points, further k-points of its own for the field's response): 19 s on 4 vCPUs (AMD EPYC).", "phono3py and FourPhonon, phonon Boltzmann transport with three-phonon scattering and randomly sampled four-phonon processes, after a fit of force constants to given forces (9 atoms, 1,170 three-phonon q-points): 6.4 min on 16 vCPUs (AMD EPYC).", "Together these used 4.1 vCPU-hours."]}}